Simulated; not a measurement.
{"material": "Ag(001) on BaO-ended BaSnO₃(001) (cubic perovskite structure)", "family": "metal films on oxides and halides", "design": {"metal": "Ag(001)", "substrate": "BaSnO3(001):BaO"}, "interface": "Ag(001) on BaO-ended BaSnO₃(001) (cubic perovskite structure)", "metal_structure": "fcc", "model": "A clean film on a clean face, at 0 K. It is strained to a common cell with at least six of its atoms to a layer, and never to a smaller one or a multiple of that, even where the two lattices match, so it usually meets the face at many different sites. The work of adhesion is the work to part them, or twice the metal's surface energy if that is less. The contact angle follows from it by the Young–Dupré equation.", "method": "r²SCAN+rVV10 with PAW at 450 eV, in the DFT code. The learned potential PET-MAD searched for the face's reconstruction and the film's placing, and DFT relaxed the lowest that it found, with the ceramic's lower half held and the film's outer layers rigid. There is no dipole correction. Each material's crystal and surface energy, and an insulator's band edges, were calculated once beforehand, and aren't among this design's timed runs.", "check_against_measurements": {"summary": "The work of adhesion was compared with published wetting, mostly read at second hand (Harding 1970, Ogino 1973, Li 1992, Gladkikh 2015, and others). Nearly all is of liquid drops, whose works were divided by 0.78, the median ratio of the liquids' measured tensions to the calculated surface energies. On 46 pairs, changes were 0.73 J/m² off, against 0.84 for predicting none, but changes of substrate alone were no better than predicting none, and Fe, Co and Ni on silica came out about 1 J/m² too low. So the least change is supported only for a change of metal. A single contact angle, fitted to all pairs, does better, at 0.60. Pairs that reacted in the laboratory were left out, though some are allowed here, such as Ti on MgO. The angle was not scored, and the height and the barrier are unchecked. Three pairs that were found later, on Y₂O₃ and BaTiO₃, were missed by 0.4 to 0.6 J/m², and leave those figures nearly as they are. Only 16 of the listed crystals were compared, so the rest are unchecked, as are films of Sb, Bi and compounds.", "properties": {"work of adhesion": {"bar": "missed, with an error in a change of 0.73 J/m² where at most 0.45 was allowed, and 73% of signs right where 80% were needed", "least_change_taken_as_resolved": "0.8 J/m²"}}, "failed": {"a work of adhesion's change between two substrates": "an error in a change of 0.68 J/m², against a bar of 0.45 and 0.60 for predicting no change"}}, "warnings": ["A barrier below about 1 eV may be no barrier at all, since r²SCAN's Fermi level stops near its own conduction edge, which lies up to 0.8 eV below HSE06's."], "work_of_adhesion_J_per_m2": 0.63, "work_to_part_J_per_m2": 0.63, "work_to_part_before_sides_relax_J_per_m2": 0.79, "work_to_part_by_PET_MAD_J_per_m2": 0.35, "given_back_as_sides_relax_J_per_m2": {"film": 0.15, "ceramic": 0.02}, "contact_angle_degrees": 121, "metal_surface_energy_J_per_m2": 1.29, "ceramic_surface_energy_mean_of_both_faces_J_per_m2": 1.4, "first_layer_above_highest_ceramic_atom_angstrom": 2.71, "first_layer_to_nearest_ceramic_atom": {"Ag–Ba": {"least_angstrom": 3.24, "mean_angstrom": 3.41, "film_atoms": 10, "film_atoms_near_the_least": 8, "near_means_within_angstrom": 0.35}, "Ag–O": {"least_angstrom": 2.52, "mean_angstrom": 3.17, "film_atoms": 10, "film_atoms_near_the_least": 4, "near_means_within_angstrom": 0.35}, "Ag–Sn": {"least_angstrom": 4.56, "mean_angstrom": 5.06, "film_atoms": 10, "film_atoms_near_the_least": 4, "near_means_within_angstrom": 0.35}}, "in_the_top_angstrom_of_a_cell_of_the_bare_face": "1 O and 1 Ba", "area_angstrom2": 84.8, "film_principal_strains": [0.0105, 0.0105], "angle_as_laid_between_film_shortest_in_plane_bond_and_face_shortest_repeat_degrees": 8.1, "k_mesh": [3, 3, 1], "electron_barrier_with_HSE06_edges_eV": 0.19, "ceramic_HSE06_gap_on_its_mesh_eV": 2.64, "barrier_range_over_the_middle_atoms_eV": 0.4, "barrier_definition": "The bulk's HSE06 conduction edge, lined up on the electrostatic potential at the slab's middle atoms, less the slab's r²SCAN+rVV10 Fermi level. The range is the span of those atoms' line-ups. That span is between single sites of a thin, relaxed slab, and isn't the mean's error. In 173 test designs the innermost atoms alone moved the mean by at most about 0.25 eV.", "bulk_HSE06_and_r2SCAN_edges_seconds_on_16_CPUs": 5, "structure_relaxed_by_PET_MAD": {"cell_angstrom": [[4.118, 8.237, 0.0], [-8.237, 4.118, 0.0], [0.0, 0.0, 26.1]], "elements": ["Ba", "Ba", "Ba", "Ba", "Ba", "O", "O", "O", "O", "O", "Sn", "Sn", "Sn", "Sn", "Sn", "O", "O", "O", "O", "O", "O", "O", "O", "O", "O", "Ba", "Ba", "Ba", "Ba", "Ba", "O", "O", "O", "O", "O", "Sn", "Sn", "Sn", "Sn", "Sn", "O", "O", "O", "O", "O", "O", "O", "O", "O", "O", "Ag", "Ag", "Ag", "Ag", "Ag", "Ag", "Ag", "Ag", "Ag", "Ag", "Ag", "Ag", "Ag", "Ag", "Ag", "Ag", "Ag", "Ag", "Ag", "Ag", "Ag", "Ag", "Ag", "Ag", "Ag", "Ag", "Ag", "Ag", "Ag", "Ag", "Ag", "Ag", "Ag", "Ag", "Ag", "Ag", "Ag", "Ag", "Ag", "Ag"], "positions_angstrom": [[-4.085, 4.117, 11.537], [-4.121, 8.203, 11.539], [-0.001, 0.004, 11.484], [-0.0, 4.156, 11.537], [-0.037, 8.241, 11.539], [-2.006, 2.059, 11.732], [-2.057, 6.179, 11.645], [-2.106, 10.301, 11.734], [-6.176, 6.13, 11.732], [2.064, 6.232, 11.734], [-2.052, 2.061, 9.616], [-2.058, 6.179, 9.605], [-2.066, 10.297, 9.617], [-6.176, 6.173, 9.616], [2.061, 6.186, 9.617], [-4.118, 2.06, 9.681], [-4.13, 6.176, 9.621], [-4.125, 10.293, 9.628], [0.008, 2.065, 9.628], [0.014, 6.182, 9.622], [-2.054, 4.107, 9.621], [-2.061, 8.25, 9.623], [-6.172, 4.112, 9.627], [2.061, 4.12, 9.683], [2.057, 8.245, 9.628], [-4.118, 4.118, 7.528], [-4.118, 8.237, 7.528], [0.0, 0.0, 7.528], [0.0, 4.118, 7.528], [0.0, 8.237, 7.528], [-2.059, 2.059, 7.528], [-2.059, 6.178, 7.528], [-2.059, 10.296, 7.528], [-6.178, 6.178, 7.528], [2.059, 6.178, 7.528], [-2.059, 2.059, 5.517], [-2.059, 6.177, 5.517], [-2.059, 10.295, 5.517], [-6.177, 6.177, 5.517], [2.059, 6.177, 5.517], [0.0, 10.296, 5.5], [-4.118, 6.177, 5.5], [-4.118, 10.296, 5.5], [0.0, 2.059, 5.5], [0.0, 6.177, 5.5], [-2.059, 4.118, 5.5], [-2.059, 8.236, 5.5], [-6.177, 4.118, 5.5], [-6.177, 8.236, 5.5], [2.06, 8.236, 5.5], [-0.444, 7.432, 14.708], [-0.828, 4.6, 14.707], [-1.416, 1.823, 14.06], [2.312, 6.82, 14.046], [-3.274, 7.812, 14.703], [-3.658, 4.987, 14.7], [-4.108, 2.093, 14.634], [2.062, 4.133, 14.637], [-6.434, 5.558, 14.058], [-2.683, 10.572, 14.054], [1.419, 8.637, 16.421], [0.909, 5.804, 16.558], [0.372, 2.728, 16.422], [0.007, 0.015, 15.83], [-1.648, 9.167, 16.559], [-2.052, 6.208, 16.649], [-2.458, 3.252, 16.561], [-4.481, 9.666, 16.423], [-5.007, 6.608, 16.563], [-5.518, 3.78, 16.422], [-0.406, 7.443, 18.563], [-0.818, 4.56, 18.563], [-1.23, 1.677, 18.563], [2.477, 7.031, 18.563], [-3.289, 7.855, 18.563], [-3.701, 4.972, 18.563], [-4.112, 2.089, 18.563], [2.065, 4.148, 18.563], [-6.584, 5.384, 18.563], [-2.877, 10.737, 18.563], [1.241, 8.678, 20.6], [0.83, 5.795, 20.6], [0.418, 2.913, 20.6], [0.006, 0.03, 20.6], [-1.642, 9.09, 20.6], [-2.053, 6.207, 20.6], [-2.465, 3.324, 20.6], [-4.524, 9.502, 20.6], [-4.936, 6.619, 20.6], [-5.348, 3.736, 20.6]]}, "structure_relaxed_by_DFT": {"cell_angstrom": [[4.118, 8.237, 0.0], [-8.237, 4.118, 0.0], [0.0, 0.0, 26.1]], "elements": ["Ba", "Ba", "Ba", "Ba", "Ba", "O", "O", "O", "O", "O", "Sn", "Sn", "Sn", "Sn", "Sn", "O", "O", "O", "O", "O", "O", "O", "O", "O", "O", "Ba", "Ba", "Ba", "Ba", "Ba", "O", "O", "O", "O", "O", "Sn", "Sn", "Sn", "Sn", "Sn", "O", "O", "O", "O", "O", "O", "O", "O", "O", "O", "Ag", "Ag", "Ag", "Ag", "Ag", "Ag", "Ag", "Ag", "Ag", "Ag", "Ag", "Ag", "Ag", "Ag", "Ag", "Ag", "Ag", "Ag", "Ag", "Ag", "Ag", "Ag", "Ag", "Ag", "Ag", "Ag", "Ag", "Ag", "Ag", "Ag", "Ag", "Ag", "Ag", "Ag", "Ag", "Ag", "Ag", "Ag", "Ag", "Ag"], "positions_angstrom": [[-4.096, 4.124, 11.533], [-4.113, 8.217, 11.534], [0.001, 0.003, 11.484], [-0.004, 4.142, 11.533], [-0.021, 8.234, 11.534], [-2.005, 2.055, 11.699], [-2.058, 6.178, 11.623], [-2.11, 10.307, 11.699], [-6.184, 6.128, 11.699], [2.069, 6.235, 11.701], [-2.053, 2.06, 9.621], [-2.058, 6.179, 9.603], [-2.064, 10.298, 9.621], [-6.177, 6.173, 9.621], [2.06, 6.185, 9.622], [-4.118, 2.061, 9.648], [-4.128, 6.179, 9.592], [-4.124, 10.293, 9.591], [0.007, 2.066, 9.591], [0.011, 6.179, 9.592], [-2.058, 4.109, 9.591], [-2.058, 8.248, 9.592], [-6.172, 4.114, 9.59], [2.06, 4.12, 9.649], [2.055, 8.245, 9.59], [-4.118, 4.118, 7.528], [-4.118, 8.237, 7.528], [0.0, 0.0, 7.528], [0.0, 4.118, 7.528], [0.0, 8.237, 7.528], [-2.059, 2.059, 7.528], [-2.059, 6.178, 7.528], [-2.059, 10.296, 7.528], [-6.178, 6.178, 7.528], [2.059, 6.178, 7.528], [-2.059, 2.059, 5.517], [-2.059, 6.177, 5.517], [-2.059, 10.295, 5.517], [-6.177, 6.177, 5.517], [2.059, 6.177, 5.517], [0.0, 10.296, 5.5], [-4.118, 6.177, 5.5], [-4.118, 10.296, 5.5], [0.0, 2.059, 5.5], [0.0, 6.177, 5.5], [-2.059, 4.118, 5.5], [-2.059, 8.236, 5.5], [-6.177, 4.118, 5.5], [-6.177, 8.236, 5.5], [2.06, 8.236, 5.5], [-0.452, 7.426, 14.642], [-0.831, 4.599, 14.636], [-1.368, 1.796, 14.129], [2.344, 6.883, 14.13], [-3.279, 7.804, 14.641], [-3.658, 4.978, 14.635], [-4.112, 2.081, 14.544], [2.063, 4.14, 14.544], [-6.455, 5.514, 14.125], [-2.737, 10.595, 14.129], [1.37, 8.636, 16.369], [0.891, 5.788, 16.489], [0.381, 2.779, 16.368], [0.005, 0.023, 15.98], [-1.643, 9.148, 16.489], [-2.055, 6.2, 16.573], [-2.465, 3.255, 16.486], [-4.492, 9.624, 16.368], [-5.002, 6.611, 16.486], [-5.476, 3.764, 16.367], [-0.406, 7.438, 18.468], [-0.818, 4.555, 18.468], [-1.23, 1.672, 18.468], [2.476, 7.026, 18.468], [-3.289, 7.85, 18.468], [-3.701, 4.967, 18.468], [-4.113, 2.084, 18.468], [2.065, 4.144, 18.468], [-6.584, 5.379, 18.468], [-2.877, 10.733, 18.468], [1.241, 8.674, 20.506], [0.829, 5.791, 20.506], [0.417, 2.908, 20.506], [0.005, 0.025, 20.506], [-1.642, 9.086, 20.506], [-2.054, 6.203, 20.506], [-2.466, 3.32, 20.506], [-4.525, 9.497, 20.506], [-4.936, 6.614, 20.506], [-5.348, 3.732, 20.506]]}, "run_times": ["search of a film's placings with PET-MAD (90 atoms): 79 s on 16 vCPUs (AMD EPYC).", "r²SCAN+rVV10 relaxation of a slab, 5 runs (40 to 90 atoms): 74 to 224 s each on 16 vCPUs (AMD EPYC).", "r²SCAN+rVV10 levels of a slab (90 atoms): 67 s on 16 vCPUs (AMD EPYC)."]}